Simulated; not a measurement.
{"formula": "Ba5YS6", "space_group": "C2/m", "property": "plasma frequency and Fermi velocity", "method": {"name": "r²SCAN+rVV10", "program": "The DFT code and BoltzTraP2 26.3.1", "known_error": "In our tests on 28 metals, its plasma frequencies missed the measured ones by 13% in the median and were mostly too high, most of all in the magnets Fe and FeSn, at 1.7 and 2.6 times the measured."}, "notes": ["BoltzTraP2 interpolated the bands from 165 irreducible k-points. The sums over the Fermi surface are at 300 K, without spin–orbit coupling. The plasma frequency is Drude's, unscreened. All electrons are taken to have one mean free path λ, which isn't calculated. Correlations that make electrons heavier are left out."], "structure": {"cell": {"a": 7.634, "b": 13.182, "c": 7.597, "beta": 109.59}, "sites": [["Ba", "2a", 0, 0, 0], ["Ba", "4g", 0, 0.329, 0], ["Ba", "4h", 0, 0.1658, 0.5], ["Y", "2d", 0, 0.5, 0.5], ["S", "4i", 0.2753, 0, 0.7343], ["S", "8j", 0.2291, 0.3478, 0.7309]], "relaxed_in": "r²SCAN+rVV10", "starting_structure": "a calculated one from the Alexandria database"}, "values": {"plasma_frequency_eV": 2.34, "rms_fermi_velocity_1e5_m_per_s": 5.36, "resistivity_times_mean_free_path_1e-16_ohm_m2": 49.7, "lowest_plasma_frequency_eV": 2.1, "highest_plasma_frequency_eV": 2.72, "resistivity_times_mean_free_path_along_best_axis_1e-16_ohm_m2": 38.3, "resistivity_times_mean_free_path_along_worst_axis_1e-16_ohm_m2": 59.1}, "ground_state": {"method": "r²SCAN+rVV10", "program": "dft", "energy_above_hull_meV_per_atom": 27, "magnetic_order": "none"}, "notes_on_the_results": {"notes": ["The plasma frequency is 2.72 eV at 10° from [101], 2.15 at 10° from [10−1] and 2.10 along b, with a root mean square of 2.34. On their own k-mesh, these sums have 0.22 states per eV and atom at the Fermi level.", "The resistivity times λ is 38.3 × 10⁻¹⁶ Ω m² at 11° from [101], 57.7 at 12° from [10−1] and 59.1 along b, with a harmonic mean of 49.7.", "The remaining notes are on the crystal's structure and ground state.", "The ground state's Fermi level lies about 0.6 eV above a gap of about 2.3 eV, with 1 electron between them for every 12 atoms."]}, "run_times": {"this_property": ["r²SCAN+rVV10 single point with band energies, 3 runs (12 atoms, 135 k-points): from 12 s (bands at 165 k-points) to 22 s (bands at 320 k-points) on 16 vCPUs (AMD EPYC), summing to 47 s.", "BoltzTraP2, band interpolation and Boltzmann transport, 2 runs (12 atoms, 3 bands): 3 s (68 irreducible k-points) and 4 s (165 irreducible k-points) on 4 vCPUs (AMD EPYC).", "Together these used 13 vCPU-minutes."]}}